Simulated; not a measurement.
{"formula": "ZrRu2Zn", "space_group": "P4/mmm", "property": "magnetocrystalline anisotropy and orbital moments", "method": {"name": "r²SCAN with spin–orbit coupling, in the projected form, by second variation, summed by tetrahedra, without the spins' canting", "program": "dft", "known_error": "On 20 ferromagnetic metals in our tests, given their measured structures and orders, it had the measured easy direction for 16 and the anisotropy constant within a factor of two for 10, but another order can reverse its sign. r²SCAN has no unique form for spins that can tilt. On 60 random magnets with small cells, in the DFT code but with smearing, older PAW data and coarser k-meshes, the spin–orbit part in its multicollinear form, which we trust less, differed from the projected form's by a median of 21%, and had the other sign for 6."}, "notes": ["The anisotropy is for 0 K, and includes the dipolar energy. We haven't tested the orbital moments against measurements."], "caution": "The crystal's structure or ground state is in some doubt; see the notes after the results.", "structure": {"cell": {"a": 4.315, "c": 3.273}, "sites": [["Zr", "1a", 0, 0, 0], ["Ru", "2e", 0, 0.5, 0.5], ["Zn", "1c", 0.5, 0.5, 0]], "relaxed_in": "r²SCAN", "starting_structure": "a calculated one from the Alexandria database"}, "values": {"anisotropy_constant_MJ_per_m3": -0.16, "anisotropy_energy_meV_per_magnetic_atom": -0.03, "easy_plane_at_right_angles_to": "c", "direction_is_clear_of_the_k_point_error": true, "spin_magnetisation_T": 0.09, "orbital_moments_μB": {"spins along c": {"Zr": -0.002, "Ru": 0.024}, "spins along a": {"Zr": -0.003, "Ru": 0.035}}}, "ground_state": {"method": "r²SCAN", "program": "dft", "energy_above_hull_meV_per_atom": 81, "magnetic_order": "ferromagnetic"}, "notes_on_the_results": {"notes": ["Spin–orbit coupling is added to the collinear state by second variation. In r²SCAN the spin moments within atomic spheres are Zr −0.05, Ru 0.29 μB.", "The spins lie in the plane at right angles to c. Along c they cost 0.0303 meV per magnetic atom more, so K = −0.159 MJ/m³, to within about 0.048 from the k-points and how they are summed.", "In meV per magnetic atom, the energy along a less that along c is made of −0.0241 from spin–orbit coupling in second variation with smearing, −0.0061 from removing the smearing and −0.0001 from the dipolar fields between the atoms (without a sample's shape). Half the change in each element's spin–orbit energy is Zr +0.0004, Ru −0.0217, Zn +0.0016. That splits what two elements cause together equally between them, and would add up to the first part if second order were exact.", "Orbital moments are means over a site's atoms, projected on orthogonalised (Löwdin) atomic orbitals, in second variation, and positive where parallel to the atom's spin.", "The anisotropy field 2|K|/M would be 4.2 T, but no field, magnetic hardness or energy product is given as a value where μ₀M is under 0.2 T.", "The dipolar part is summed over the spin density of the run without spin–orbit coupling. It leaves out each atom's field on itself, taking an atom to be all the points that lie nearest to it. With touching spheres as the atoms, it would be +0.0000 meV per magnetic atom, in place of −0.0001.", "In its projected form, r²SCAN sees the spin density only along the direction that is being tested, so a tilt of the spins away from that direction has no exchange field. Symmetry lets the spins cant when they lie along some of these directions. The projected form leaves out the energy of that canting, which can exceed the whole anisotropy, and reverse its sign.", "The finest k-mesh has 5,488 points. The directions' energies are summed on it by tetrahedra, which have no smearing but converge more slowly with the k-mesh. The density, the spin and orbital moments and the elements' shares have a Gaussian smearing of 0.1 eV. The PAW data and the cutoff, of 495 eV, are the defaults of the DFT code.", "The remaining notes are on the crystal's structure and ground state.", "DFT often gives a metal weak moments that the real one lacks, so this one's may not be real.", "The ground state leaves out spin–orbit coupling, which is strong on Ru, and can change or remove the moments, and with them the order and any gap."]}, "run_times": {"this_property": ["r²SCAN single point (4 atoms, 686 k-points, spin-polarised): 12 s on 4 vCPUs (Intel Xeon).", "NumPy and SciPy, dipolar sum over the spin density: 2 s on 4 vCPUs (Intel Xeon).", "r²SCAN single point with force-theorem magnetic anisotropy, continued from the converged state (4 atoms, 686 k-points, 5,488-point k-mesh for the non-self-consistent bands, spin-polarised): 67 s on 4 vCPUs (Intel Xeon).", "Together these used 5.4 vCPU-minutes."]}}